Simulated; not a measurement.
{"material": "amorphous Nd₀.₉Al₀.₁O₁.₅ on GaN", "family": "amorphous insulators on GaN and silicon carbide", "design": {"channel": "GaN", "host": "Nd", "guest": "Al", "share": 0.1, "nitrogen": 0}, "what": "one periodic stack of amorphous Nd₀.₉Al₀.₁O₁.₅ and GaN(0001), with two interfaces", "formula": "Al4Ga120Nd36H18N120O69", "method": "Quenched from the melt with the learned potential PET-MAD, and partly relaxed in r²SCAN (our DFT code) with the channel's inner planes held. The barriers use this stack's line-up, HSE06 edges for the channel, and dielectric-dependent PBE0 edges for the vibrating glass. The channel is two mirrored halves, whose backs are capped with hydrogen and face each other across a gap.", "check_against_measurements": {"summary": "Barriers for holes were compared with 18 photoemission values from three groups, mostly of simple oxides on GaN. A change of insulator within one group's values was 0.63 eV off, against 1.03 eV for predicting no change, but among the metal oxides alone it was hardly better than predicting no change. Barriers for electrons failed the same check (1.6 eV off, no better than no change), and oxynitrides, the interface's own dipole and the other properties are unchecked.", "properties": {"barrier for holes": {"bar": "missed, with an error in a change of 0.63 eV, where 0.5 was allowed and predicting no change gives 1.03", "least_change_taken_as_resolved": "0.65 eV"}}, "failed": {"barrier for electrons": "an error in a change of 1.63 eV, against a bar of 0.50 and 1.60 for predicting no change"}}, "known_limit": "Against 12 measured cases on GaN and SiC, ten of this method's conduction edges were within about 0.8 eV, as often high as low. MgO's was about 3 eV too low, and that of an oxide of Al and Ti 1.5 eV too high. So a change in the barrier for electrons between insulators was no better than predicting none. Where our DFT code holds a lanthanide's 4f shell in the core, it uses pslibrary's PAW files with an added f projector. That projector was set by agreement with VASP, so a repeat in VASP isn't wholly independent.", "caveats": ["The learned potential treated Nd as La. DFT has Nd with its 4f shell in the core, so the edges leave out any 4f levels.", "By our own rule, a cell is partly crystallised if its cations' strongest Bragg peak is over half a perfect crystal's. Glassy ones have 0.15 to 0.4 of it, and some lie between.", "The hybrid's gaps of these glasses can miss those of real films by about 2 eV either way. Silica's is 9.9 eV against a measured 8.9 (Afanas'ev and Stesmans, 2000), and MgO's barriers on GaN are 2.3 eV for holes and 0.1 for electrons, against a measured 1.2 and 2.8 (Supardan and colleagues, 2019)."], "quench_ps": 13.8, "partly_crystallised": false, "strongest_bragg_peak_of_the_cations": 0.43, "barriers_ev": {"electrons": 2.048, "holes": 0.035}, "r2scan_gap_at_one_k_point_ev": 1.837, "largest_force_left_ev_angstrom": 0.155, "structure_from_learned_potential": {"lattice_angstrom": [[9.567, 5.524, 0.0], [-9.567, 5.524, 0.0], [0.0, 0.0, 47.507]], "sites_fractional": [["Ga", 0.999, 0.5031, 0.5911], ["Ga", 0.1667, 0.8363, 0.5806], ["Ga", 0.0033, 0.0032, 0.5923], ["Ga", 0.1708, 0.3342, 0.5938], ["Ga", 0.3362, 0.6666, 0.5906], ["Ga", 0.3401, 0.1771, 0.5927], ["Ga", 0.5091, 0.5057, 0.5927], ["Ga", 0.6696, 0.8457, 0.5919], ["Ga", 0.5011, 0.9989, 0.5828], ["Ga", 0.6757, 0.3341, 0.5912], ["Ga", 0.8405, 0.667, 0.5918], ["Ga", 0.8361, 0.1677, 0.5827], ["N", 0.1698, 0.6692, 0.5765], ["N", 0.3367, 0.0058, 0.5773], ["N", 0.1702, 0.1692, 0.578], ["N", 0.3368, 0.4998, 0.5783], ["N", 0.5002, 0.8327, 0.576], ["N", 0.5089, 0.3383, 0.5779], ["N", 0.6736, 0.6767, 0.579], ["N", 0.8386, 0.0027, 0.5761], ["N", 0.6674, 0.1643, 0.5752], ["N", 0.836, 0.5012, 0.5762], ["N", 0.0012, 0.8379, 0.576], ["N", 0.0038, 0.3365, 0.5778], ["Ga", 0.167, 0.6643, 0.5348], ["Ga", 0.3343, 0.0034, 0.5341], ["Ga", 0.1668, 0.1672, 0.5369], ["Ga", 0.3342, 0.4987, 0.5368], ["Ga", 0.5004, 0.8309, 0.5348], ["Ga", 0.5014, 0.3349, 0.5367], ["Ga", 0.6672, 0.6673, 0.5371], ["Ga", 0.8339, 0.9981, 0.535], ["Ga", 0.6673, 0.1687, 0.5337], ["Ga", 0.8336, 0.5006, 0.5358], ["Ga", 0.9965, 0.8335, 0.5348], ["Ga", 0.0033, 0.3358, 0.5356], ["N", 0.0, 0.5, 0.5225], ["N", 0.1667, 0.8333, 0.5225], ["N", 0.0, 0.0, 0.5225], ["N", 0.1667, 0.3333, 0.5225], ["N", 0.3333, 0.6667, 0.5225], ["N", 0.3333, 0.1667, 0.5225], ["N", 0.5, 0.5, 0.5225], ["N", 0.6667, 0.8333, 0.5225], ["N", 0.5, 0.0, 0.5225], ["N", 0.6667, 0.3333, 0.5225], ["N", 0.8333, 0.6667, 0.5225], ["N", 0.8333, 0.1667, 0.5225], ["Ga", 0.0, 0.5, 0.4813], ["Ga", 0.1667, 0.8333, 0.4813], ["Ga", 0.0, 0.0, 0.4813], ["Ga", 0.1667, 0.3333, 0.4813], ["Ga", 0.3333, 0.6667, 0.4813], ["Ga", 0.3333, 0.1667, 0.4813], ["Ga", 0.5, 0.5, 0.4813], ["Ga", 0.6667, 0.8333, 0.4813], ["Ga", 0.5, 0.0, 0.4813], ["Ga", 0.6667, 0.3333, 0.4813], ["Ga", 0.8333, 0.6667, 0.4813], ["Ga", 0.8333, 0.1667, 0.4813], ["N", 0.1667, 0.6667, 0.4678], ["N", 0.3333, 1.0, 0.4678], ["N", 0.1667, 0.1667, 0.4678], ["N", 0.3333, 0.5, 0.4678], ["N", 0.5, 0.8333, 0.4678], ["N", 0.5, 0.3333, 0.4678], ["N", 0.6667, 0.6667, 0.4678], ["N", 0.8333, 1.0, 0.4678], ["N", 0.6667, 0.1667, 0.4678], ["N", 0.8333, 0.5, 0.4678], ["N", 0.0, 0.8333, 0.4678], ["N", 1.0, 0.3333, 0.4678], ["Ga", 0.1667, 0.6667, 0.4266], ["Ga", 0.3333, 1.0, 0.4266], ["Ga", 0.1667, 0.1667, 0.4266], ["Ga", 0.3333, 0.5, 0.4266], ["Ga", 0.5, 0.8333, 0.4266], ["Ga", 0.5, 0.3333, 0.4266], ["Ga", 0.6667, 0.6667, 0.4266], ["Ga", 0.8333, 1.0, 0.4266], ["Ga", 0.6667, 0.1667, 0.4266], ["Ga", 0.8333, 0.5, 0.4266], ["Ga", 0.0, 0.8333, 0.4266], ["Ga", 1.0, 0.3333, 0.4266], ["N", 0.0, 0.5, 0.4131], ["N", 0.1667, 0.8333, 0.4131], ["N", 0.0, 0.0, 0.4131], ["N", 0.1667, 0.3333, 0.4131], ["N", 0.3333, 0.6667, 0.4131], ["N", 0.3333, 0.1667, 0.4131], ["N", 0.5, 0.5, 0.4131], ["N", 0.6667, 0.8333, 0.4131], ["N", 0.5, 0.0, 0.4131], ["N", 0.6667, 0.3333, 0.4131], ["N", 0.8333, 0.6667, 0.4131], ["N", 0.8333, 0.1667, 0.4131], ["Ga", 0.0, 0.5, 0.3719], ["Ga", 0.1667, 0.8333, 0.3719], ["Ga", 0.0, 0.0, 0.3719], ["Ga", 0.1667, 0.3333, 0.3719], ["Ga", 0.3333, 0.6667, 0.3719], ["Ga", 0.3333, 0.1667, 0.3719], ["Ga", 0.5, 0.5, 0.3719], ["Ga", 0.6667, 0.8333, 0.3719], ["Ga", 0.5, 0.0, 0.3719], ["Ga", 0.6667, 0.3333, 0.3719], ["Ga", 0.8333, 0.6667, 0.3719], ["Ga", 0.8333, 0.1667, 0.3719], ["N", 0.1667, 0.6667, 0.3584], ["N", 0.3333, 1.0, 0.3584], ["N", 0.1667, 0.1667, 0.3584], ["N", 0.3333, 0.5, 0.3584], ["N", 0.5, 0.8333, 0.3584], ["N", 0.5, 0.3333, 0.3584], ["N", 0.6667, 0.6667, 0.3584], ["N", 0.8333, 1.0, 0.3584], ["N", 0.6667, 0.1667, 0.3584], ["N", 0.8333, 0.5, 0.3584], ["N", 0.0, 0.8333, 0.3584], ["N", 1.0, 0.3333, 0.3584], ["H", 0.3333, 1.0, 0.337], ["H", 0.1667, 0.1667, 0.337], ["H", 0.3333, 0.5, 0.337], ["H", 0.5, 0.8333, 0.337], ["H", 0.6667, 0.6667, 0.337], ["H", 0.6667, 0.1667, 0.337], ["H", 0.8333, 0.5, 0.337], ["H", 0.0, 0.8333, 0.337], ["H", 1.0, 0.3333, 0.337], ["Ga", 0.0058, 0.4978, 0.9977], ["Ga", 0.1606, 0.8212, 0.0007], ["Ga", 0.0011, 0.9948, 0.9963], ["Ga", 0.169, 0.3294, 0.9973], ["Ga", 0.3358, 0.6649, 0.001], ["Ga", 0.3364, 0.1625, 0.9995], ["Ga", 0.5026, 0.4995, 0.0006], ["Ga", 0.6712, 0.8306, 0.0005], ["Ga", 0.4954, 0.9949, 0.0094], ["Ga", 0.6694, 0.3322, 0.0107], ["Ga", 0.8335, 0.6598, 0.997], ["Ga", 0.8275, 0.1582, 0.9991], ["N", 0.1677, 0.6605, 0.0144], ["N", 0.3271, 0.9921, 0.0145], ["N", 0.1688, 0.1626, 0.0118], ["N", 0.3339, 0.4967, 0.0131], ["N", 0.5034, 0.8317, 0.0145], ["N", 0.5004, 0.3306, 0.0146], ["N", 0.67, 0.6632, 0.0134], ["N", 0.8373, 0.9983, 0.0129], ["N", 0.6642, 0.1617, 0.0155], ["N", 0.8392, 0.4975, 0.0134], ["N", 0.9967, 0.8272, 0.0126], ["N", 0.9981, 0.3271, 0.0116], ["Ga", 0.1667, 0.6658, 0.0549], ["Ga", 0.3298, 0.999, 0.0559], ["Ga", 0.1654, 0.1659, 0.0535], ["Ga", 0.3324, 0.4986, 0.0544], ["Ga", 0.5005, 0.8303, 0.0561], ["Ga", 0.4971, 0.3332, 0.0561], ["Ga", 0.6679, 0.6661, 0.0544], ["Ga", 0.8351, 0.9998, 0.0541], ["Ga", 0.6686, 0.1656, 0.0573], ["Ga", 0.8383, 0.5044, 0.0554], ["Ga", 0.9989, 0.8333, 0.0538], ["Ga", 0.0007, 0.3332, 0.0534], ["N", 0.0, 0.5, 0.0681], ["N", 0.1667, 0.8333, 0.0681], ["N", 0.0, 0.0, 0.0681], ["N", 0.1667, 0.3333, 0.0681], ["N", 0.3333, 0.6667, 0.0681], ["N", 0.3333, 0.1667, 0.0681], ["N", 0.5, 0.5, 0.0681], ["N", 0.6667, 0.8333, 0.0681], ["N", 0.5, 0.0, 0.0681], ["N", 0.6667, 0.3333, 0.0681], ["N", 0.8333, 0.6667, 0.0681], ["N", 0.8333, 0.1667, 0.0681], ["Ga", 0.0, 0.5, 0.1093], ["Ga", 0.1667, 0.8333, 0.1093], ["Ga", 0.0, 0.0, 0.1093], ["Ga", 0.1667, 0.3333, 0.1093], ["Ga", 0.3333, 0.6667, 0.1093], ["Ga", 0.3333, 0.1667, 0.1093], ["Ga", 0.5, 0.5, 0.1093], ["Ga", 0.6667, 0.8333, 0.1093], ["Ga", 0.5, 0.0, 0.1093], ["Ga", 0.6667, 0.3333, 0.1093], ["Ga", 0.8333, 0.6667, 0.1093], ["Ga", 0.8333, 0.1667, 0.1093], ["N", 0.1667, 0.6667, 0.1228], ["N", 0.3333, 1.0, 0.1228], ["N", 0.1667, 0.1667, 0.1228], ["N", 0.3333, 0.5, 0.1228], ["N", 0.5, 0.8333, 0.1228], ["N", 0.5, 0.3333, 0.1228], ["N", 0.6667, 0.6667, 0.1228], ["N", 0.8333, 1.0, 0.1228], ["N", 0.6667, 0.1667, 0.1228], ["N", 0.8333, 0.5, 0.1228], ["N", 0.0, 0.8333, 0.1228], ["N", 1.0, 0.3333, 0.1228], ["Ga", 0.1667, 0.6667, 0.164], ["Ga", 0.3333, 1.0, 0.164], ["Ga", 0.1667, 0.1667, 0.164], ["Ga", 0.3333, 0.5, 0.164], ["Ga", 0.5, 0.8333, 0.164], ["Ga", 0.5, 0.3333, 0.164], ["Ga", 0.6667, 0.6667, 0.164], ["Ga", 0.8333, 1.0, 0.164], ["Ga", 0.6667, 0.1667, 0.164], ["Ga", 0.8333, 0.5, 0.164], ["Ga", 0.0, 0.8333, 0.164], ["Ga", 1.0, 0.3333, 0.164], ["N", 0.0, 0.5, 0.1775], ["N", 0.1667, 0.8333, 0.1775], ["N", 0.0, 0.0, 0.1775], ["N", 0.1667, 0.3333, 0.1775], ["N", 0.3333, 0.6667, 0.1775], ["N", 0.3333, 0.1667, 0.1775], ["N", 0.5, 0.5, 0.1775], ["N", 0.6667, 0.8333, 0.1775], ["N", 0.5, 0.0, 0.1775], ["N", 0.6667, 0.3333, 0.1775], ["N", 0.8333, 0.6667, 0.1775], ["N", 0.8333, 0.1667, 0.1775], ["Ga", 0.0, 0.5, 0.2187], ["Ga", 0.1667, 0.8333, 0.2187], ["Ga", 0.0, 0.0, 0.2187], ["Ga", 0.1667, 0.3333, 0.2187], ["Ga", 0.3333, 0.6667, 0.2187], ["Ga", 0.3333, 0.1667, 0.2187], ["Ga", 0.5, 0.5, 0.2187], ["Ga", 0.6667, 0.8333, 0.2187], ["Ga", 0.5, 0.0, 0.2187], ["Ga", 0.6667, 0.3333, 0.2187], ["Ga", 0.8333, 0.6667, 0.2187], ["Ga", 0.8333, 0.1667, 0.2187], ["N", 0.1667, 0.6667, 0.2322], ["N", 0.3333, 1.0, 0.2322], ["N", 0.1667, 0.1667, 0.2322], ["N", 0.3333, 0.5, 0.2322], ["N", 0.5, 0.8333, 0.2322], ["N", 0.5, 0.3333, 0.2322], ["N", 0.6667, 0.6667, 0.2322], ["N", 0.8333, 1.0, 0.2322], ["N", 0.6667, 0.1667, 0.2322], ["N", 0.8333, 0.5, 0.2322], ["N", 0.0, 0.8333, 0.2322], ["N", 1.0, 0.3333, 0.2322], ["H", 0.3333, 1.0, 0.2536], ["H", 0.1667, 0.1667, 0.2536], ["H", 0.3333, 0.5, 0.2536], ["H", 0.5, 0.8333, 0.2536], ["H", 0.6667, 0.6667, 0.2536], ["H", 0.6667, 0.1667, 0.2536], ["H", 0.8333, 0.5, 0.2536], ["H", 0.0, 0.8333, 0.2536], ["H", 1.0, 0.3333, 0.2536], ["O", 0.2418, 0.962, 0.8776], ["Nd", 0.9636, 0.0778, 0.729], ["Nd", 0.3753, 0.5244, 0.9318], ["Nd", 0.1791, 0.0333, 0.783], ["Nd", 0.9689, 0.3402, 0.6592], ["Al", 0.8998, 0.4493, 0.8427], ["O", 0.775, 0.1429, 0.9623], ["Nd", 0.605, 0.3353, 0.8016], ["O", 0.4586, 0.214, 0.9061], ["O", 0.3228, 0.7579, 0.8588], ["O", 0.6374, 0.5604, 0.8071], ["Nd", 0.7559, 0.2799, 0.7321], ["Nd", 0.2844, 0.1974, 0.8717], ["O", 0.3803, 0.4352, 0.8868], ["O", 0.3249, 0.892, 0.7886], ["O", 0.7093, 0.3022, 0.6269], ["O", 0.9901, 0.8045, 0.9074], ["O", 0.3826, 0.8318, 0.7332], ["O", 0.7517, 0.2204, 0.6834], ["O", 0.0909, 0.2571, 0.8892], ["Nd", 0.563, 0.9752, 0.7698], ["O", 0.5707, 0.7612, 0.7776], ["O", 0.1712, 0.5542, 0.9151], ["O", 0.1155, 0.8723, 0.6793], ["O", 0.2022, 0.1127, 0.737], ["O", 0.082, 0.2606, 0.6913], ["O", 0.7038, 0.5684, 0.6869], ["O", 0.7411, 0.9913, 0.8223], ["O", 0.9764, 0.0487, 0.78], ["O", 0.6751, 0.9032, 0.6284], ["Nd", 0.7669, 0.7715, 0.6523], ["O", 0.0781, 0.0498, 0.8441], ["O", 0.3895, 0.5124, 0.7385], ["Al", 0.2083, 0.6817, 0.9442], ["O", 0.6591, 0.8245, 0.9625], ["O", 0.8804, 0.2843, 0.8504], ["Al", 0.2507, 0.79, 0.7575], ["O", 0.5463, 0.7355, 0.6809], ["O", 0.7814, 0.3265, 0.9152], ["O", 0.3959, 0.9293, 0.668], ["O", 0.8181, 0.6221, 0.9593], ["O", 0.312, 0.8364, 0.9204], ["O", 0.174, 0.4465, 0.8188], ["Nd", 0.1665, 0.129, 0.6609], ["Nd", 0.6329, 0.2269, 0.876], ["Nd", 0.0092, 0.8193, 0.8576], ["O", 0.5253, 0.9873, 0.8838], ["O", 0.554, 0.7414, 0.9062], ["Nd", 0.5896, 0.3615, 0.6581], ["O", 0.3507, 0.689, 0.9625], ["O", 0.529, 0.5196, 0.6314], ["O", 0.473, 0.2689, 0.845], ["O", 0.6995, 0.54, 0.9074], ["O", 0.0045, 0.9785, 0.9578], ["O", 0.8611, 0.8899, 0.6946], ["Nd", 0.4088, 0.5237, 0.7943], ["O", 0.5084, 0.1385, 0.7383], ["O", 0.0284, 0.5193, 0.6284], ["Nd", 0.9698, 0.2643, 0.9326], ["O", 0.7807, 0.7913, 0.8557], ["Nd", 0.6095, 0.971, 0.6721], ["Nd", 0.6038, 0.5385, 0.8626], ["O", 0.7047, 0.988, 0.7308], ["Nd", 0.5835, 0.9391, 0.9334], ["Nd", 0.9265, 0.7187, 0.7075], ["Nd", 0.6172, 0.7359, 0.728], ["Nd", 0.7882, 0.7857, 0.929], ["Nd", 0.5716, 0.8282, 0.8588], ["O", 0.3807, 0.2882, 0.7844], ["O", 0.9297, 0.4759, 0.8063], ["Nd", 0.4365, 0.3243, 0.735], ["O", 0.0244, 0.7883, 0.807], ["O", 0.1663, 0.5621, 0.6791], ["Nd", 0.152, 0.4863, 0.7277], ["O", 0.7988, 0.0222, 0.9078], ["O", 0.5046, 0.4791, 0.9624], ["Nd", 0.5892, 0.3469, 0.942], ["O", 0.7217, 0.2055, 0.7829], ["O", 0.449, 0.6094, 0.8402], ["O", 0.822, 0.7561, 0.7506], ["O", 0.3809, 0.1527, 0.963], ["Nd", 0.1988, 0.9843, 0.9336], ["O", 0.0333, 0.5203, 0.9594], ["O", 0.1733, 0.3355, 0.9587], ["Nd", 0.9043, 0.0853, 0.8643], ["Nd", 0.1779, 0.7391, 0.6502], ["Nd", 0.3202, 0.9934, 0.7093], ["Nd", 0.181, 0.6812, 0.8171], ["Nd", 0.9395, 0.249, 0.7985], ["O", 0.988, 0.9905, 0.6301], ["Nd", 0.7874, 0.8258, 0.7998], ["O", 0.6805, 0.4259, 0.7553], ["O", 0.9769, 0.2864, 0.7491], ["O", 0.0307, 0.594, 0.8606], ["Nd", 0.2131, 0.4903, 0.8681], ["O", 0.1707, 0.6176, 0.7692], ["O", 0.3957, 0.2379, 0.6881], ["Al", 0.3388, 0.88, 0.8845], ["O", 0.1637, 0.3301, 0.6325], ["O", 0.125, 0.8273, 0.7446], ["O", 0.7414, 0.4376, 0.8494], ["O", 0.9476, 0.5189, 0.7258], ["Nd", 0.9098, 0.6081, 0.77], ["O", 0.3517, 0.1832, 0.6305], ["O", 0.8737, 0.6715, 0.629], ["Nd", 0.3632, 0.544, 0.6598], ["O", 0.3442, 0.6874, 0.6285], ["O", 0.1609, 0.8001, 0.9623], ["Nd", 0.9256, 0.5675, 0.9176]]}, "structure_after_r2scan": {"lattice_angstrom": [[9.567, 5.524, 0.0], [-9.567, 5.524, 0.0], [0.0, 0.0, 47.507]], "sites_fractional": [["Ga", 0.9974, 0.5067, 0.5933], ["Ga", 0.1642, 0.8347, 0.5825], ["Ga", 0.999, 0.0008, 0.5929], ["Ga", 0.1655, 0.3334, 0.5944], ["Ga", 0.3325, 0.6663, 0.5922], ["Ga", 0.3369, 0.1787, 0.5934], ["Ga", 0.5026, 0.5061, 0.593], ["Ga", 0.6659, 0.8473, 0.5929], ["Ga", 0.5004, 0.0001, 0.5854], ["Ga", 0.6716, 0.3353, 0.5925], ["Ga", 0.8287, 0.6628, 0.5931], ["Ga", 0.8326, 0.1668, 0.5848], ["N", 0.1679, 0.6687, 0.5768], ["N", 0.3344, 0.0057, 0.5781], ["N", 0.1656, 0.1683, 0.5782], ["N", 0.331, 0.4992, 0.5785], ["N", 0.4962, 0.833, 0.5766], ["N", 0.5056, 0.3397, 0.578], ["N", 0.6663, 0.677, 0.5787], ["N", 0.8357, 0.0027, 0.5764], ["N", 0.6652, 0.1655, 0.5759], ["N", 0.8337, 0.5013, 0.577], ["N", 0.9964, 0.8331, 0.5773], ["N", 0.9996, 0.3378, 0.5787], ["Ga", 0.1669, 0.6644, 0.5356], ["Ga", 0.3343, 0.0032, 0.5351], ["Ga", 0.1662, 0.1674, 0.5374], ["Ga", 0.3334, 0.4988, 0.5373], ["Ga", 0.4998, 0.8313, 0.5357], ["Ga", 0.5013, 0.3354, 0.5372], ["Ga", 0.6661, 0.6676, 0.5375], ["Ga", 0.8336, 0.9986, 0.5356], ["Ga", 0.667, 0.1684, 0.5347], ["Ga", 0.8335, 0.5006, 0.5367], ["Ga", 0.996, 0.8328, 0.5358], ["Ga", 0.0025, 0.3359, 0.5366], ["N", 0.0, 0.5, 0.5225], ["N", 0.1667, 0.8333, 0.5225], ["N", 0.0, 0.0, 0.5225], ["N", 0.1667, 0.3333, 0.5225], ["N", 0.3333, 0.6667, 0.5225], ["N", 0.3333, 0.1667, 0.5225], ["N", 0.5, 0.5, 0.5225], ["N", 0.6667, 0.8333, 0.5225], ["N", 0.5, 0.0, 0.5225], ["N", 0.6667, 0.3333, 0.5225], ["N", 0.8333, 0.6667, 0.5225], ["N", 0.8333, 0.1667, 0.5225], ["Ga", 0.0, 0.5, 0.4813], ["Ga", 0.1667, 0.8333, 0.4813], ["Ga", 0.0, 0.0, 0.4813], ["Ga", 0.1667, 0.3333, 0.4813], ["Ga", 0.3333, 0.6667, 0.4813], ["Ga", 0.3333, 0.1667, 0.4813], ["Ga", 0.5, 0.5, 0.4813], ["Ga", 0.6667, 0.8333, 0.4813], ["Ga", 0.5, 0.0, 0.4813], ["Ga", 0.6667, 0.3333, 0.4813], ["Ga", 0.8333, 0.6667, 0.4813], ["Ga", 0.8333, 0.1667, 0.4813], ["N", 0.1667, 0.6667, 0.4678], ["N", 0.3333, 1.0, 0.4678], ["N", 0.1667, 0.1667, 0.4678], ["N", 0.3333, 0.5, 0.4678], ["N", 0.5, 0.8333, 0.4678], ["N", 0.5, 0.3333, 0.4678], ["N", 0.6667, 0.6667, 0.4678], ["N", 0.8333, 1.0, 0.4678], ["N", 0.6667, 0.1667, 0.4678], ["N", 0.8333, 0.5, 0.4678], ["N", 0.0, 0.8333, 0.4678], ["N", 1.0, 0.3333, 0.4678], ["Ga", 0.1667, 0.6667, 0.4266], ["Ga", 0.3333, 1.0, 0.4266], ["Ga", 0.1667, 0.1667, 0.4266], ["Ga", 0.3333, 0.5, 0.4266], ["Ga", 0.5, 0.8333, 0.4266], ["Ga", 0.5, 0.3333, 0.4266], ["Ga", 0.6667, 0.6667, 0.4266], ["Ga", 0.8333, 1.0, 0.4266], ["Ga", 0.6667, 0.1667, 0.4266], ["Ga", 0.8333, 0.5, 0.4266], ["Ga", 0.0, 0.8333, 0.4266], ["Ga", 1.0, 0.3333, 0.4266], ["N", 0.0, 0.5, 0.4131], ["N", 0.1667, 0.8333, 0.4131], ["N", 0.0, 0.0, 0.4131], ["N", 0.1667, 0.3333, 0.4131], ["N", 0.3333, 0.6667, 0.4131], ["N", 0.3333, 0.1667, 0.4131], ["N", 0.5, 0.5, 0.4131], ["N", 0.6667, 0.8333, 0.4131], ["N", 0.5, 0.0, 0.4131], ["N", 0.6667, 0.3333, 0.4131], ["N", 0.8333, 0.6667, 0.4131], ["N", 0.8333, 0.1667, 0.4131], ["Ga", 0.0, 0.5, 0.3719], ["Ga", 0.1667, 0.8333, 0.3719], ["Ga", 0.0, 0.0, 0.3719], ["Ga", 0.1667, 0.3333, 0.3719], ["Ga", 0.3333, 0.6667, 0.3719], ["Ga", 0.3333, 0.1667, 0.3719], ["Ga", 0.5, 0.5, 0.3719], ["Ga", 0.6667, 0.8333, 0.3719], ["Ga", 0.5, 0.0, 0.3719], ["Ga", 0.6667, 0.3333, 0.3719], ["Ga", 0.8333, 0.6667, 0.3719], ["Ga", 0.8333, 0.1667, 0.3719], ["N", 0.1667, 0.6667, 0.3584], ["N", 0.3333, 1.0, 0.3584], ["N", 0.1667, 0.1667, 0.3584], ["N", 0.3333, 0.5, 0.3584], ["N", 0.5, 0.8333, 0.3584], ["N", 0.5, 0.3333, 0.3584], ["N", 0.6667, 0.6667, 0.3584], ["N", 0.8333, 1.0, 0.3584], ["N", 0.6667, 0.1667, 0.3584], ["N", 0.8333, 0.5, 0.3584], ["N", 0.0, 0.8333, 0.3584], ["N", 1.0, 0.3333, 0.3584], ["H", 0.3333, 1.0, 0.337], ["H", 0.1667, 0.1667, 0.337], ["H", 0.3333, 0.5, 0.337], ["H", 0.5, 0.8333, 0.337], ["H", 0.6667, 0.6667, 0.337], ["H", 0.6667, 0.1667, 0.337], ["H", 0.8333, 0.5, 0.337], ["H", 0.0, 0.8333, 0.337], ["H", 1.0, 0.3333, 0.337], ["Ga", 0.0028, 0.4959, 0.9971], ["Ga", 0.1595, 0.8211, 0.9991], ["Ga", 0.0032, 0.9969, 0.9953], ["Ga", 0.1704, 0.3332, 0.9962], ["Ga", 0.3341, 0.6658, 0.0005], ["Ga", 0.3366, 0.1629, 0.9987], ["Ga", 0.5013, 0.5013, 0.0002], ["Ga", 0.6708, 0.8332, 0.9985], ["Ga", 0.4952, 0.9961, 0.0078], ["Ga", 0.6692, 0.3328, 0.0092], ["Ga", 0.8329, 0.6639, 0.9973], ["Ga", 0.8324, 0.1613, 0.9977], ["N", 0.1654, 0.6607, 0.0137], ["N", 0.3261, 0.9914, 0.014], ["N", 0.1703, 0.1657, 0.0113], ["N", 0.3336, 0.4989, 0.0132], ["N", 0.5031, 0.8329, 0.014], ["N", 0.5006, 0.3318, 0.0143], ["N", 0.6688, 0.6663, 0.0132], ["N", 0.8382, 0.9993, 0.0123], ["N", 0.6657, 0.1628, 0.0145], ["N", 0.8378, 0.4993, 0.0133], ["N", 0.9985, 0.8295, 0.0124], ["N", 0.9997, 0.3287, 0.0119], ["Ga", 0.1663, 0.6659, 0.0542], ["Ga", 0.3296, 0.9986, 0.0552], ["Ga", 0.1655, 0.1664, 0.0528], ["Ga", 0.3321, 0.4988, 0.054], ["Ga", 0.5007, 0.8307, 0.0553], ["Ga", 0.4974, 0.3334, 0.0555], ["Ga", 0.6677, 0.667, 0.0539], ["Ga", 0.8351, 0.9999, 0.0533], ["Ga", 0.6686, 0.1657, 0.0564], ["Ga", 0.8379, 0.5041, 0.0549], ["Ga", 0.9994, 0.8337, 0.0533], ["Ga", 0.0009, 0.3333, 0.053], ["N", 0.0, 0.5, 0.0681], ["N", 0.1667, 0.8333, 0.0681], ["N", 0.0, 0.0, 0.0681], ["N", 0.1667, 0.3333, 0.0681], ["N", 0.3333, 0.6667, 0.0681], ["N", 0.3333, 0.1667, 0.0681], ["N", 0.5, 0.5, 0.0681], ["N", 0.6667, 0.8333, 0.0681], ["N", 0.5, 0.0, 0.0681], ["N", 0.6667, 0.3333, 0.0681], ["N", 0.8333, 0.6667, 0.0681], ["N", 0.8333, 0.1667, 0.0681], ["Ga", 0.0, 0.5, 0.1093], ["Ga", 0.1667, 0.8333, 0.1093], ["Ga", 0.0, 0.0, 0.1093], ["Ga", 0.1667, 0.3333, 0.1093], ["Ga", 0.3333, 0.6667, 0.1093], ["Ga", 0.3333, 0.1667, 0.1093], ["Ga", 0.5, 0.5, 0.1093], ["Ga", 0.6667, 0.8333, 0.1093], ["Ga", 0.5, 0.0, 0.1093], ["Ga", 0.6667, 0.3333, 0.1093], ["Ga", 0.8333, 0.6667, 0.1093], ["Ga", 0.8333, 0.1667, 0.1093], ["N", 0.1667, 0.6667, 0.1228], ["N", 0.3333, 1.0, 0.1228], ["N", 0.1667, 0.1667, 0.1228], ["N", 0.3333, 0.5, 0.1228], ["N", 0.5, 0.8333, 0.1228], ["N", 0.5, 0.3333, 0.1228], ["N", 0.6667, 0.6667, 0.1228], ["N", 0.8333, 1.0, 0.1228], ["N", 0.6667, 0.1667, 0.1228], ["N", 0.8333, 0.5, 0.1228], ["N", 0.0, 0.8333, 0.1228], ["N", 1.0, 0.3333, 0.1228], ["Ga", 0.1667, 0.6667, 0.164], ["Ga", 0.3333, 1.0, 0.164], ["Ga", 0.1667, 0.1667, 0.164], ["Ga", 0.3333, 0.5, 0.164], ["Ga", 0.5, 0.8333, 0.164], ["Ga", 0.5, 0.3333, 0.164], ["Ga", 0.6667, 0.6667, 0.164], ["Ga", 0.8333, 1.0, 0.164], ["Ga", 0.6667, 0.1667, 0.164], ["Ga", 0.8333, 0.5, 0.164], ["Ga", 0.0, 0.8333, 0.164], ["Ga", 1.0, 0.3333, 0.164], ["N", 0.0, 0.5, 0.1775], ["N", 0.1667, 0.8333, 0.1775], ["N", 0.0, 0.0, 0.1775], ["N", 0.1667, 0.3333, 0.1775], ["N", 0.3333, 0.6667, 0.1775], ["N", 0.3333, 0.1667, 0.1775], ["N", 0.5, 0.5, 0.1775], ["N", 0.6667, 0.8333, 0.1775], ["N", 0.5, 0.0, 0.1775], ["N", 0.6667, 0.3333, 0.1775], ["N", 0.8333, 0.6667, 0.1775], ["N", 0.8333, 0.1667, 0.1775], ["Ga", 0.0, 0.5, 0.2187], ["Ga", 0.1667, 0.8333, 0.2187], ["Ga", 0.0, 0.0, 0.2187], ["Ga", 0.1667, 0.3333, 0.2187], ["Ga", 0.3333, 0.6667, 0.2187], ["Ga", 0.3333, 0.1667, 0.2187], ["Ga", 0.5, 0.5, 0.2187], ["Ga", 0.6667, 0.8333, 0.2187], ["Ga", 0.5, 0.0, 0.2187], ["Ga", 0.6667, 0.3333, 0.2187], ["Ga", 0.8333, 0.6667, 0.2187], ["Ga", 0.8333, 0.1667, 0.2187], ["N", 0.1667, 0.6667, 0.2322], ["N", 0.3333, 1.0, 0.2322], ["N", 0.1667, 0.1667, 0.2322], ["N", 0.3333, 0.5, 0.2322], ["N", 0.5, 0.8333, 0.2322], ["N", 0.5, 0.3333, 0.2322], ["N", 0.6667, 0.6667, 0.2322], ["N", 0.8333, 1.0, 0.2322], ["N", 0.6667, 0.1667, 0.2322], ["N", 0.8333, 0.5, 0.2322], ["N", 0.0, 0.8333, 0.2322], ["N", 1.0, 0.3333, 0.2322], ["H", 0.3333, 1.0, 0.2536], ["H", 0.1667, 0.1667, 0.2536], ["H", 0.3333, 0.5, 0.2536], ["H", 0.5, 0.8333, 0.2536], ["H", 0.6667, 0.6667, 0.2536], ["H", 0.6667, 0.1667, 0.2536], ["H", 0.8333, 0.5, 0.2536], ["H", 0.0, 0.8333, 0.2536], ["H", 1.0, 0.3333, 0.2536], ["O", 0.2431, 0.9777, 0.8789], ["Nd", 0.9538, 0.0904, 0.7283], ["Nd", 0.3983, 0.5561, 0.9305], ["Nd", 0.1628, 0.0474, 0.7824], ["Nd", 0.9718, 0.3526, 0.662], ["Al", 0.8977, 0.4608, 0.8408], ["O", 0.7928, 0.1558, 0.9607], ["Nd", 0.5994, 0.3488, 0.8018], ["O", 0.4452, 0.219, 0.9054], ["O", 0.3348, 0.7852, 0.8572], ["O", 0.6439, 0.5768, 0.8066], ["Nd", 0.7475, 0.2969, 0.7321], ["Nd", 0.2869, 0.2179, 0.8719], ["O", 0.3845, 0.4541, 0.8872], ["O", 0.3068, 0.912, 0.7859], ["O", 0.6883, 0.3006, 0.6286], ["O", 0.9924, 0.8066, 0.9073], ["O", 0.3392, 0.836, 0.7307], ["O", 0.762, 0.2322, 0.6851], ["O", 0.0956, 0.2909, 0.8868], ["Nd", 0.53, 0.9741, 0.7632], ["O", 0.5603, 0.7775, 0.7771], ["O", 0.1781, 0.5725, 0.9145], ["O", 0.103, 0.8694, 0.6788], ["O", 0.1928, 0.1312, 0.7368], ["O", 0.0656, 0.2472, 0.6901], ["O", 0.6854, 0.5833, 0.6887], ["O", 0.7512, 0.0096, 0.824], ["O", 0.9582, 0.0567, 0.7791], ["O", 0.672, 0.9136, 0.6288], ["Nd", 0.7558, 0.7844, 0.6543], ["O", 0.0834, 0.0664, 0.8453], ["O", 0.3798, 0.5232, 0.7398], ["Al", 0.2271, 0.7053, 0.941], ["O", 0.6604, 0.8336, 0.9607], ["O", 0.8671, 0.2901, 0.8484], ["Al", 0.2171, 0.8065, 0.7563], ["O", 0.5411, 0.7449, 0.6809], ["O", 0.7644, 0.3362, 0.9165], ["O", 0.3938, 0.9422, 0.6703], ["O", 0.8176, 0.6361, 0.9596], ["O", 0.3335, 0.8621, 0.9199], ["O", 0.2025, 0.5022, 0.8171], ["Nd", 0.1548, 0.1391, 0.66], ["Nd", 0.6333, 0.2508, 0.8757], ["Nd", 0.0114, 0.8353, 0.8573], ["O", 0.5403, 0.0134, 0.8827], ["O", 0.5644, 0.7635, 0.9054], ["Nd", 0.5799, 0.3827, 0.6577], ["O", 0.3489, 0.6927, 0.9624], ["O", 0.5055, 0.5162, 0.6316], ["O", 0.4791, 0.2964, 0.8462], ["O", 0.6905, 0.5592, 0.9093], ["O", 0.0134, 0.9806, 0.9573], ["O", 0.855, 0.9028, 0.6953], ["Nd", 0.4159, 0.5425, 0.7947], ["O", 0.5009, 0.1469, 0.7335], ["O", 0.0261, 0.5385, 0.6304], ["Nd", 0.9894, 0.3015, 0.9308], ["O", 0.7864, 0.8072, 0.8576], ["Nd", 0.6088, 0.9863, 0.6768], ["Nd", 0.6078, 0.5566, 0.8627], ["O", 0.6735, 0.9798, 0.7262], ["Nd", 0.6132, 0.9722, 0.9303], ["Nd", 0.916, 0.7323, 0.7085], ["Nd", 0.6092, 0.7366, 0.728], ["Nd", 0.795, 0.8038, 0.9263], ["Nd", 0.583, 0.8508, 0.8583], ["O", 0.375, 0.2968, 0.7851], ["O", 0.8921, 0.4615, 0.8037], ["Nd", 0.4253, 0.3337, 0.7359], ["O", 0.0054, 0.8005, 0.807], ["O", 0.1647, 0.5544, 0.6832], ["Nd", 0.1369, 0.5007, 0.732], ["O", 0.8158, 0.0344, 0.9069], ["O", 0.4954, 0.4814, 0.9624], ["Nd", 0.5749, 0.3524, 0.9397], ["O", 0.6847, 0.1919, 0.7809], ["O", 0.4658, 0.6337, 0.8409], ["O", 0.8047, 0.7603, 0.751], ["O", 0.3848, 0.1494, 0.9628], ["Nd", 0.203, 0.9867, 0.9317], ["O", 0.0135, 0.5065, 0.9588], ["O", 0.1759, 0.3484, 0.958], ["Nd", 0.9156, 0.1096, 0.8637], ["Nd", 0.1892, 0.7404, 0.6571], ["Nd", 0.3031, 0.0115, 0.708], ["Nd", 0.1837, 0.7021, 0.816], ["Nd", 0.889, 0.2308, 0.7976], ["O", 0.9791, 0.9818, 0.6304], ["Nd", 0.7799, 0.8361, 0.7993], ["O", 0.6637, 0.4311, 0.7553], ["O", 0.9545, 0.292, 0.7482], ["O", 0.0418, 0.6086, 0.8553], ["Nd", 0.2333, 0.5252, 0.8667], ["O", 0.1344, 0.6362, 0.7687], ["O", 0.383, 0.261, 0.6876], ["Al", 0.3527, 0.9061, 0.8834], ["O", 0.1463, 0.3249, 0.6329], ["O", 0.0965, 0.8512, 0.7447], ["O", 0.7502, 0.4626, 0.8519], ["O", 0.935, 0.5352, 0.7251], ["Nd", 0.892, 0.6177, 0.771], ["O", 0.344, 0.1926, 0.6308], ["O", 0.8121, 0.6431, 0.6303], ["Nd", 0.3633, 0.5488, 0.6628], ["O", 0.3365, 0.683, 0.63], ["O", 0.1574, 0.798, 0.9604], ["Nd", 0.9151, 0.5796, 0.9225]]}, "definitions": "The barrier for holes is the channel's valence edge less the insulator's, and that for electrons is the insulator's conduction edge less the channel's. By our own rule, the glass's valence edge passes over one filled level for every 20 anions, which in oxides usually puts it 0.2 to 0.7 eV under the highest, and with nitrogen can put it further. Its conduction edge passes over up to as many empty levels that are spread over fewer than ten atoms.", "run_times": ["r²SCAN and HSE06 on the channel's crystal in our DFT code (4 atoms): 11 s on 16 vCPUs (Intel Xeon).", "melt, quench and vibrations of the glass with PET-MAD, 6 runs (95 atoms): 1,573 to 1,672 s each on 4 vCPUs (AMD EPYC).", "r²SCAN relaxation of the glass in our DFT code, 6 runs (95 atoms): 201 to 1,237 s each on 16 vCPUs (Intel Xeon).", "levels of the glass in our DFT code, once with HSE06 and twice with dielectric-dependent PBE0, 6 runs (95 atoms): 348 to 657 s each on 16 vCPUs (Intel Xeon).", "melt and quench of the insulator on the channel with PET-MAD, 10 runs (277 atoms): 1,190 to 2,598 s each on 16 vCPUs (AMD EPYC).", "r²SCAN relaxation of the stack in our DFT code, 10 runs (367 atoms): 561 to 1,844 s each on 16 vCPUs (Intel Xeon)."]}